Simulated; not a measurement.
{"formula": "LiZnN", "space_group": "F-43m", "property": "shifts of the vibrations at Γ with pressure", "method": {"name": "harmonic modes at Γ, from force constants by perturbation theory in r²SCAN, in cells with 2% less and more volume, with the shape and atoms relaxed", "program": "The DFT code, with our own scripts for the modes and their slopes", "known_error": "In our tests on 14 insulators without moments, half of 62 measured slopes, all under 10 cm⁻¹ per GPa, were met within 0.4, and nine in ten within 1.1."}, "notes": ["A Grüneisen parameter is −d ln ν/d ln V, and a slope is that times the frequency over the bulk modulus, both at zero pressure and 0 K.", "Polar modes are taken at their transverse frequencies.", "In our tests, two codes' Grüneisen parameters differed by up to 0.15 for lines above 170 cm⁻¹, and mostly by up to 0.4 for those from 90 to 150, and none under 90 was compared."], "caution": "The crystal's structure or ground state is in some doubt; see the notes after the results.", "values": {"highest_mode_slope_cm-1_per_GPa": 5.6, "highest_mode_gruneisen_parameter": 1.49, "least_gruneisen_parameter_of_modes_from_50_cm-1": 1.49, "modes": [{"frequency_cm-1": 344, "symmetry": "T2", "allowed_in": "Raman and infrared", "gruneisen_parameter": 1.95, "slope_cm-1_per_GPa": 5.2, "kinetic_energy_and_motion": "N 69%, Zn 23%; stretches Zn–N"}, {"frequency_cm-1": 482, "symmetry": "T2", "allowed_in": "Raman and infrared", "gruneisen_parameter": 1.49, "slope_cm-1_per_GPa": 5.6, "kinetic_energy_and_motion": "Li 84%; stretches Li–N"}], "bulk_modulus_GPa": 129}, "structure": {"cell": {"a": 4.863}, "sites": [["Li", "4a", 0, 0, 0], ["Zn", "4b", 0.5, 0.5, 0.5], ["N", "4c", 0.25, 0.25, 0.25]], "relaxed_in": "r²SCAN", "starting_structure": "a measured one from the Crystallography Open Database"}, "ground_state": {"method": "r²SCAN", "program": "dft", "energy_above_hull_meV_per_atom": 0, "magnetic_order": "none"}, "notes_on_the_results": {"notes": ["A separate calculation of its harmonic spectrum, by frozen waves, found no imaginary mode at its own wavevectors.", "The remaining notes are on the crystal's structure and ground state.", "Learned potentials relaxed some other structures of this formula and put them higher, and DFT didn't calculate them, so one may still be lower.", "At its size, the gap in r²SCAN is typically 20 to 40% too narrow, by our tests, and can be under half the real one."]}, "run_times": {"this_property": ["r²SCAN relaxation in a fixed cell, 3 runs (3 atoms, 11×11×11 k-mesh, 1 step): 4 to 6 s each on 4 vCPUs (AMD EPYC), summing to 15 s.", "r²SCAN DFPT Γ-point phonons with their ground state, 3 runs (3 atoms, 9×9×9 k-mesh): 6 to 9 s each on 4 vCPUs (Intel Xeon), summing to 24 s.", "Together these used 2.6 vCPU-minutes."]}}